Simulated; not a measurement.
{"material": "amorphous Al₀.₇Ti₀.₃O₁.₄₁N₀.₁₆ on 4H-SiC", "family": "amorphous insulators on GaN and silicon carbide", "design": {"channel": "4H-SiC", "host": "Al", "guest": "Ti", "share": 0.3, "nitrogen": 0.1}, "what": "one periodic stack of amorphous Al₀.₇Ti₀.₃O₁.₄₁N₀.₁₆ and 4H-SiC(0001), with two interfaces", "formula": "Al30Ti13C120H24N8O71Si120", "method": "Quenched from the melt with the learned potential PET-MAD, and partly relaxed in r²SCAN with the channel's inner planes held. The barriers use this stack's line-up, HSE06 edges for the channel, and dielectric-dependent PBE0 edges for the vibrating glass. The channel is two mirrored halves, whose backs are capped with hydrogen and face each other across a gap.", "check_against_measurements": {"summary": "Barriers for holes were compared with 18 photoemission values from three groups, mostly of simple oxides on GaN. A change of insulator within one group's values was 0.63 eV off, against 1.03 eV for predicting no change, but among the metal oxides alone it was hardly better than predicting no change. Barriers for electrons failed the same check (1.6 eV off, no better than no change), and oxynitrides, the interface's own dipole and the other properties are unchecked.", "properties": {"barrier for holes": {"bar": "missed, with an error in a change of 0.63 eV, where 0.5 was allowed and predicting no change gives 1.03", "least_change_taken_as_resolved": "0.65 eV"}}, "failed": {"barrier for electrons": "an error in a change of 1.63 eV, against a bar of 0.50 and 1.60 for predicting no change"}}, "known_limit": "Against 12 measured cases on GaN and SiC, ten of this method's conduction edges were within about 0.8 eV, as often high as low. MgO's was about 3 eV too low, and that of an oxide of Al and Ti 1.5 eV too high. So a change in the barrier for electrons between insulators was no better than predicting none.", "caveats": ["By our own rule, a cell is partly crystallised if its cations' strongest Bragg peak is over half a perfect crystal's. Glassy ones have 0.15 to 0.4 of it, and some lie between.", "The hybrid's gaps of these glasses can miss those of real films by about 2 eV either way. Silica's is 9.9 eV against a measured 8.9 (Afanas'ev and Stesmans, 2000), and MgO's barriers on GaN are 2.3 eV for holes and 0.1 for electrons, against a measured 1.2 and 2.8 (Supardan and colleagues, 2019)."], "why_null": "On GaN, this method put the conduction edge about 3 eV too low for MgO, and 1.5 eV too high for an oxide of Al and Ti, so it gives no barrier for electrons for insulators like those.", "against_photoemission": "This very pair wasn't compared. In the check's Al₂O₃ on 4H-SiC, the insulator's conduction edge over the channel's valence edge is 0.82 eV below one group's measured value, and the barrier for holes is 0.71 eV above one group's measured value. Nitrogen moves the valence edge, and this design may miss by another amount.", "quench_ps": 13.8, "partly_crystallised": false, "strongest_bragg_peak_of_the_cations": 0.327, "barriers_ev": {"electrons": null, "holes": 2.71}, "r2scan_gap_at_one_k_point_ev": 0.788, "largest_force_left_ev_angstrom": 0.336, "structure_from_learned_potential": {"lattice_angstrom": [[9.228, 5.328, 0.0], [-9.228, 5.328, 0.0], [0.0, 0.0, 44.511]], "sites_fractional": [["Si", 0.0061, 0.5057, 0.617], ["Si", 0.1709, 0.8379, 0.6149], ["Si", 0.006, 0.0096, 0.6166], ["Si", 0.1673, 0.3377, 0.6142], ["Si", 0.3394, 0.6716, 0.6164], ["Si", 0.3346, 0.174, 0.6158], ["Si", 0.5053, 0.5029, 0.615], ["Si", 0.6691, 0.839, 0.6152], ["Si", 0.5008, 0.0019, 0.6144], ["Si", 0.665, 0.3342, 0.6151], ["Si", 0.8407, 0.6817, 0.6196], ["Si", 0.8346, 0.1727, 0.6153], ["C", 0.1701, 0.67, 0.6019], ["C", 0.3356, 0.0055, 0.6014], ["C", 0.1685, 0.1718, 0.6008], ["C", 0.3367, 0.5045, 0.6016], ["C", 0.5014, 0.8366, 0.6007], ["C", 0.5022, 0.3363, 0.6003], ["C", 0.6729, 0.6727, 0.6023], ["C", 0.8381, 0.0064, 0.6021], ["C", 0.6676, 0.1689, 0.6009], ["C", 0.8368, 0.5076, 0.605], ["C", 0.0043, 0.841, 0.6024], ["C", 0.0005, 0.3388, 0.6012], ["Si", 0.1673, 0.6668, 0.5594], ["Si", 0.3336, 0.001, 0.5591], ["Si", 0.1668, 0.1671, 0.5589], ["Si", 0.334, 0.5009, 0.5592], ["Si", 0.4998, 0.8334, 0.5588], ["Si", 0.5001, 0.3335, 0.5588], ["Si", 0.6684, 0.6676, 0.5597], ["Si", 0.8344, 0.0012, 0.5594], ["Si", 0.6665, 0.1668, 0.5588], ["Si", 0.8341, 0.5021, 0.5604], ["Si", 0.0001, 0.8345, 0.5596], ["Si", 0.9999, 0.3344, 0.559], ["C", 0.1667, 0.5, 0.5451], ["C", 0.3333, 0.8333, 0.5451], ["C", 0.1667, 1.0, 0.5451], ["C", 0.3333, 0.3333, 0.5451], ["C", 0.5, 0.6667, 0.5451], ["C", 0.5, 0.1667, 0.5451], ["C", 0.6667, 0.5, 0.5451], ["C", 0.8333, 0.8333, 0.5451], ["C", 0.6667, 1.0, 0.5451], ["C", 0.8333, 0.3333, 0.5451], ["C", 0.0, 0.6667, 0.5451], ["C", 0.0, 0.1667, 0.5451], ["Si", 0.1667, 0.5, 0.5025], ["Si", 0.3333, 0.8333, 0.5025], ["Si", 0.1667, 1.0, 0.5025], ["Si", 0.3333, 0.3333, 0.5025], ["Si", 0.5, 0.6667, 0.5025], ["Si", 0.5, 0.1667, 0.5025], ["Si", 0.6667, 0.5, 0.5025], ["Si", 0.8333, 0.8333, 0.5025], ["Si", 0.6667, 1.0, 0.5025], ["Si", 0.8333, 0.3333, 0.5025], ["Si", 0.0, 0.6667, 0.5025], ["Si", 0.0, 0.1667, 0.5025], ["C", 0.1667, 0.6667, 0.4884], ["C", 0.3333, 0.0, 0.4884], ["C", 0.1667, 0.1667, 0.4884], ["C", 0.3333, 0.5, 0.4884], ["C", 0.5, 0.8333, 0.4884], ["C", 0.5, 0.3333, 0.4884], ["C", 0.6667, 0.6667, 0.4884], ["C", 0.8333, 0.0, 0.4884], ["C", 0.6667, 0.1667, 0.4884], ["C", 0.8333, 0.5, 0.4884], ["C", 0.0, 0.8333, 0.4884], ["C", 0.0, 0.3333, 0.4884], ["Si", 0.1667, 0.6667, 0.446], ["Si", 0.3333, 0.0, 0.446], ["Si", 0.1667, 0.1667, 0.446], ["Si", 0.3333, 0.5, 0.446], ["Si", 0.5, 0.8333, 0.446], ["Si", 0.5, 0.3333, 0.446], ["Si", 0.6667, 0.6667, 0.446], ["Si", 0.8333, 0.0, 0.446], ["Si", 0.6667, 0.1667, 0.446], ["Si", 0.8333, 0.5, 0.446], ["Si", 0.0, 0.8333, 0.446], ["Si", 0.0, 0.3333, 0.446], ["C", 1.0, 0.5, 0.432], ["C", 0.1667, 0.8333, 0.432], ["C", 0.0, 0.0, 0.432], ["C", 0.1667, 0.3333, 0.432], ["C", 0.3333, 0.6667, 0.432], ["C", 0.3333, 0.1667, 0.432], ["C", 0.5, 0.5, 0.432], ["C", 0.6667, 0.8333, 0.432], ["C", 0.5, 1.0, 0.432], ["C", 0.6667, 0.3333, 0.432], ["C", 0.8333, 0.6667, 0.432], ["C", 0.8333, 0.1667, 0.432], ["Si", 1.0, 0.5, 0.3894], ["Si", 0.1667, 0.8333, 0.3894], ["Si", 0.0, 0.0, 0.3894], ["Si", 0.1667, 0.3333, 0.3894], ["Si", 0.3333, 0.6667, 0.3894], ["Si", 0.3333, 0.1667, 0.3894], ["Si", 0.5, 0.5, 0.3894], ["Si", 0.6667, 0.8333, 0.3894], ["Si", 0.5, 1.0, 0.3894], ["Si", 0.6667, 0.3333, 0.3894], ["Si", 0.8333, 0.6667, 0.3894], ["Si", 0.8333, 0.1667, 0.3894], ["C", 0.1667, 0.6667, 0.3752], ["C", 0.3333, 0.0, 0.3752], ["C", 0.1667, 0.1667, 0.3752], ["C", 0.3333, 0.5, 0.3752], ["C", 0.5, 0.8333, 0.3752], ["C", 0.5, 0.3333, 0.3752], ["C", 0.6667, 0.6667, 0.3752], ["C", 0.8333, 0.0, 0.3752], ["C", 0.6667, 0.1667, 0.3752], ["C", 0.8333, 0.5, 0.3752], ["C", 0.0, 0.8333, 0.3752], ["C", 0.0, 0.3333, 0.3752], ["H", 0.1667, 0.6667, 0.3512], ["H", 0.3333, 0.0, 0.3512], ["H", 0.1667, 0.1667, 0.3512], ["H", 0.3333, 0.5, 0.3512], ["H", 0.5, 0.8333, 0.3512], ["H", 0.5, 0.3333, 0.3512], ["H", 0.6667, 0.6667, 0.3512], ["H", 0.8333, 0.0, 0.3512], ["H", 0.6667, 0.1667, 0.3512], ["H", 0.8333, 0.5, 0.3512], ["H", 0.0, 0.8333, 0.3512], ["H", 0.0, 0.3333, 0.3512], ["Si", 0.9977, 0.4991, 0.9974], ["Si", 0.1626, 0.8317, 0.0004], ["Si", 0.9949, 0.9968, 0.9963], ["Si", 0.1644, 0.3318, 0.0009], ["Si", 0.3306, 0.67, 0.0005], ["Si", 0.3276, 0.1635, 0.0015], ["Si", 0.4983, 0.5005, 0.002], ["Si", 0.6627, 0.8313, 0.9992], ["Si", 0.4989, 0.9988, 0.0024], ["Si", 0.6611, 0.3313, 0.9984], ["Si", 0.8261, 0.6648, 0.9968], ["Si", 0.8308, 0.1647, 0.9992], ["C", 0.1613, 0.6643, 0.014], ["C", 0.3304, 0.9976, 0.0147], ["C", 0.1601, 0.1625, 0.0139], ["C", 0.3309, 0.5015, 0.014], ["C", 0.498, 0.8325, 0.0153], ["C", 0.4966, 0.3322, 0.015], ["C", 0.6647, 0.6666, 0.0144], ["C", 0.8316, 0.9987, 0.0133], ["C", 0.6651, 0.1678, 0.0139], ["C", 0.8305, 0.4991, 0.0117], ["C", 0.9949, 0.831, 0.0122], ["C", 0.9971, 0.3333, 0.0131], ["Si", 0.1651, 0.6659, 0.0564], ["Si", 0.3327, 0.9993, 0.0569], ["Si", 0.1646, 0.1653, 0.0563], ["Si", 0.3331, 0.5005, 0.0566], ["Si", 0.5, 0.833, 0.057], ["Si", 0.4999, 0.3333, 0.0568], ["Si", 0.6671, 0.6671, 0.0564], ["Si", 0.8336, 0.9998, 0.0557], ["Si", 0.6667, 0.1672, 0.0564], ["Si", 0.833, 0.5002, 0.0552], ["Si", 0.9984, 0.8328, 0.0555], ["Si", 0.999, 0.3333, 0.056], ["C", 0.1667, 0.5, 0.0706], ["C", 0.3333, 0.8333, 0.0706], ["C", 0.1667, 1.0, 0.0706], ["C", 0.3333, 0.3333, 0.0706], ["C", 0.5, 0.6667, 0.0706], ["C", 0.5, 0.1667, 0.0706], ["C", 0.6667, 0.5, 0.0706], ["C", 0.8333, 0.8333, 0.0706], ["C", 0.6667, 1.0, 0.0706], ["C", 0.8333, 0.3333, 0.0706], ["C", 0.0, 0.6667, 0.0706], ["C", 0.0, 0.1667, 0.0706], ["Si", 0.1667, 0.5, 0.1131], ["Si", 0.3333, 0.8333, 0.1131], ["Si", 0.1667, 1.0, 0.1131], ["Si", 0.3333, 0.3333, 0.1131], ["Si", 0.5, 0.6667, 0.1131], ["Si", 0.5, 0.1667, 0.1131], ["Si", 0.6667, 0.5, 0.1131], ["Si", 0.8333, 0.8333, 0.1131], ["Si", 0.6667, 1.0, 0.1131], ["Si", 0.8333, 0.3333, 0.1131], ["Si", 0.0, 0.6667, 0.1131], ["Si", 0.0, 0.1667, 0.1131], ["C", 0.1667, 0.6667, 0.1273], ["C", 0.3333, 0.0, 0.1273], ["C", 0.1667, 0.1667, 0.1273], ["C", 0.3333, 0.5, 0.1273], ["C", 0.5, 0.8333, 0.1273], ["C", 0.5, 0.3333, 0.1273], ["C", 0.6667, 0.6667, 0.1273], ["C", 0.8333, 0.0, 0.1273], ["C", 0.6667, 0.1667, 0.1273], ["C", 0.8333, 0.5, 0.1273], ["C", 0.0, 0.8333, 0.1273], ["C", 0.0, 0.3333, 0.1273], ["Si", 0.1667, 0.6667, 0.1697], ["Si", 0.3333, 0.0, 0.1697], ["Si", 0.1667, 0.1667, 0.1697], ["Si", 0.3333, 0.5, 0.1697], ["Si", 0.5, 0.8333, 0.1697], ["Si", 0.5, 0.3333, 0.1697], ["Si", 0.6667, 0.6667, 0.1697], ["Si", 0.8333, 0.0, 0.1697], ["Si", 0.6667, 0.1667, 0.1697], ["Si", 0.8333, 0.5, 0.1697], ["Si", 0.0, 0.8333, 0.1697], ["Si", 0.0, 0.3333, 0.1697], ["C", 1.0, 0.5, 0.1837], ["C", 0.1667, 0.8333, 0.1837], ["C", 0.0, 0.0, 0.1837], ["C", 0.1667, 0.3333, 0.1837], ["C", 0.3333, 0.6667, 0.1837], ["C", 0.3333, 0.1667, 0.1837], ["C", 0.5, 0.5, 0.1837], ["C", 0.6667, 0.8333, 0.1837], ["C", 0.5, 1.0, 0.1837], ["C", 0.6667, 0.3333, 0.1837], ["C", 0.8333, 0.6667, 0.1837], ["C", 0.8333, 0.1667, 0.1837], ["Si", 1.0, 0.5, 0.2263], ["Si", 0.1667, 0.8333, 0.2263], ["Si", 0.0, 0.0, 0.2263], ["Si", 0.1667, 0.3333, 0.2263], ["Si", 0.3333, 0.6667, 0.2263], ["Si", 0.3333, 0.1667, 0.2263], ["Si", 0.5, 0.5, 0.2263], ["Si", 0.6667, 0.8333, 0.2263], ["Si", 0.5, 1.0, 0.2263], ["Si", 0.6667, 0.3333, 0.2263], ["Si", 0.8333, 0.6667, 0.2263], ["Si", 0.8333, 0.1667, 0.2263], ["C", 0.1667, 0.6667, 0.2404], ["C", 0.3333, 0.0, 0.2404], ["C", 0.1667, 0.1667, 0.2404], ["C", 0.3333, 0.5, 0.2404], ["C", 0.5, 0.8333, 0.2404], ["C", 0.5, 0.3333, 0.2404], ["C", 0.6667, 0.6667, 0.2404], ["C", 0.8333, 0.0, 0.2404], ["C", 0.6667, 0.1667, 0.2404], ["C", 0.8333, 0.5, 0.2404], ["C", 0.0, 0.8333, 0.2404], ["C", 0.0, 0.3333, 0.2404], ["H", 0.1667, 0.6667, 0.2645], ["H", 0.3333, 0.0, 0.2645], ["H", 0.1667, 0.1667, 0.2645], ["H", 0.3333, 0.5, 0.2645], ["H", 0.5, 0.8333, 0.2645], ["H", 0.5, 0.3333, 0.2645], ["H", 0.6667, 0.6667, 0.2645], ["H", 0.8333, 0.0, 0.2645], ["H", 0.6667, 0.1667, 0.2645], ["H", 0.8333, 0.5, 0.2645], ["H", 0.0, 0.8333, 0.2645], ["H", 0.0, 0.3333, 0.2645], ["Al", 0.6495, 0.669, 0.945], ["Ti", 0.7039, 0.8794, 0.7928], ["O", 0.1582, 0.2548, 0.7588], ["O", 0.1741, 0.0289, 0.6987], ["Al", 0.6701, 0.9955, 0.9476], ["Al", 0.876, 0.7814, 0.7568], ["O", 0.2668, 0.4728, 0.8081], ["O", 0.4054, 0.5359, 0.8623], ["O", 0.1787, 0.8395, 0.9633], ["Al", 0.4669, 0.2024, 0.7756], ["O", 0.3771, 0.209, 0.8638], ["Al", 0.4792, 0.3247, 0.9504], ["O", 0.6806, 0.6408, 0.7525], ["O", 0.5453, 0.8177, 0.8649], ["N", 0.8721, 0.3768, 0.8928], ["O", 0.1819, 0.8342, 0.6519], ["O", 0.3783, 0.7782, 0.8078], ["O", 0.3268, 0.6931, 0.9641], ["Al", 0.5302, 0.8391, 0.6744], ["O", 0.8242, 0.8855, 0.9001], ["Al", 0.8121, 0.7115, 0.8309], ["O", 0.9126, 0.5454, 0.7354], ["O", 0.0577, 0.1752, 0.9105], ["O", 0.1584, 0.551, 0.706], ["O", 0.3647, 0.5165, 0.748], ["O", 0.8413, 0.1591, 0.7457], ["O", 0.1906, 0.4835, 0.9096], ["O", 0.6341, 0.9992, 0.6981], ["O", 0.3415, 0.0434, 0.7553], ["Al", 0.9832, 0.9895, 0.9204], ["O", 0.1493, 0.3284, 0.6507], ["O", 0.87, 0.7263, 0.6563], ["O", 0.6436, 0.3087, 0.6516], ["O", 0.4427, 0.3493, 0.7865], ["O", 0.691, 0.0298, 0.8042], ["Al", 0.7435, 0.1811, 0.8862], ["O", 0.6358, 0.3257, 0.962], ["N", 0.3766, 0.3079, 0.9148], ["O", 0.3856, 0.7773, 0.9088], ["N", 0.8743, 0.9496, 0.7699], ["Ti", 0.032, 0.5067, 0.9192], ["O", 0.6756, 0.5255, 0.8289], ["O", 0.2773, 0.8523, 0.7], ["Al", 0.4485, 0.6692, 0.8924], ["O", 0.7852, 0.8564, 0.8345], ["O", 0.4481, 0.0905, 0.8068], ["Al", 0.1892, 0.3913, 0.7262], ["O", 0.0512, 0.2549, 0.7011], ["O", 0.4926, 0.1557, 0.6951], ["Ti", 0.7485, 0.3896, 0.7267], ["O", 0.0955, 0.4554, 0.7599], ["Ti", 0.6633, 0.5145, 0.7871], ["Al", 0.9733, 0.3322, 0.6764], ["Al", 0.9724, 0.1536, 0.7697], ["O", 0.8004, 0.6628, 0.9605], ["O", 0.5607, 0.6651, 0.8023], ["Al", 0.3053, 0.116, 0.9005], ["O", 0.6532, 0.3402, 0.7668], ["N", 0.5067, 0.4897, 0.6527], ["O", 0.1196, 0.9694, 0.8981], ["O", 0.3828, 0.0142, 0.915], ["Ti", 0.505, 0.3398, 0.6761], ["O", 0.5061, 0.4974, 0.9643], ["O", 0.808, 0.3048, 0.6977], ["Al", 0.0942, 0.5928, 0.7396], ["O", 0.9947, 0.9916, 0.9598], ["O", 0.0487, 0.55, 0.8197], ["Ti", 0.9602, 0.8756, 0.6857], ["Ti", 0.318, 0.8932, 0.7877], ["O", 0.1697, 0.8709, 0.8083], ["O", 0.8207, 0.1082, 0.8608], ["O", 0.9612, 0.7106, 0.8514], ["O", 0.0302, 0.5099, 0.6547], ["O", 0.5555, 0.6069, 0.9096], ["Al", 0.4687, 0.9452, 0.8883], ["Al", 0.4231, 0.0907, 0.8456], ["O", 0.5072, 0.6926, 0.7008], ["Ti", 0.7456, 0.988, 0.7286], ["Al", 0.1976, 0.6862, 0.6752], ["Al", 0.746, 0.9188, 0.8693], ["O", 0.3323, 0.1706, 0.9652], ["O", 0.1721, 0.3367, 0.9645], ["Al", 0.0882, 0.4388, 0.7992], ["O", 0.8292, 0.1927, 0.6521], ["N", 0.326, 0.1749, 0.6541], ["Al", 0.6492, 0.1592, 0.6766], ["O", 0.6645, 0.848, 0.6509], ["O", 0.3186, 0.3751, 0.6973], ["Ti", 0.4195, 0.6486, 0.826], ["O", 0.0029, 0.8191, 0.7276], ["O", 0.5033, 0.9858, 0.9646], ["N", 0.8715, 0.6814, 0.7921], ["O", 0.5006, 0.9982, 0.6521], ["Al", 0.3993, 0.5441, 0.6755], ["O", 0.3003, 0.9137, 0.8621], ["O", 0.6374, 0.4427, 0.7073], ["Al", 0.5327, 0.6644, 0.7385], ["Al", 0.3116, 0.3927, 0.7779], ["Ti", 0.824, 0.4603, 0.8619], ["Al", 0.0281, 0.6955, 0.8128], ["Al", 0.2015, 0.9136, 0.7293], ["O", 0.0852, 0.6817, 0.9035], ["Al", 0.1744, 0.2024, 0.6768], ["O", 0.7764, 0.3212, 0.8345], ["O", 0.653, 0.0282, 0.9098], ["O", 0.1977, 0.7672, 0.7558], ["Ti", 0.3308, 0.8475, 0.9439], ["Ti", 0.4847, 0.42, 0.8809], ["O", 0.971, 0.2489, 0.8037], ["Al", 0.8104, 0.1792, 0.8256], ["O", 0.0025, 0.4997, 0.96], ["O", 0.8138, 0.1516, 0.9628], ["N", 0.6526, 0.8268, 0.9609], ["O", 0.5961, 0.8434, 0.7538], ["Al", 0.3246, 0.0174, 0.6762], ["O", 0.5716, 0.1094, 0.8662], ["O", 0.8347, 0.9076, 0.7051], ["N", 0.3508, 0.6781, 0.6558], ["Al", 0.12, 0.8229, 0.8787], ["O", 0.0197, 0.0264, 0.6544], ["O", 0.6618, 0.4429, 0.8822], ["Ti", 0.2018, 0.33, 0.9256]]}, "structure_after_r2scan": {"lattice_angstrom": [[9.228, 5.328, 0.0], [-9.228, 5.328, 0.0], [0.0, 0.0, 44.511]], "sites_fractional": [["Si", 0.0034, 0.5023, 0.6163], ["Si", 0.1694, 0.8344, 0.6148], ["Si", 0.0038, 0.006, 0.6168], ["Si", 0.167, 0.3361, 0.6143], ["Si", 0.3373, 0.6677, 0.6162], ["Si", 0.3326, 0.1697, 0.6161], ["Si", 0.5034, 0.4995, 0.6154], ["Si", 0.6669, 0.8359, 0.616], ["Si", 0.4996, 0.9994, 0.6145], ["Si", 0.6641, 0.3315, 0.6153], ["Si", 0.8397, 0.678, 0.6193], ["Si", 0.8337, 0.171, 0.6161], ["C", 0.1686, 0.6672, 0.6017], ["C", 0.3344, 0.0024, 0.6015], ["C", 0.167, 0.1693, 0.6012], ["C", 0.3358, 0.5018, 0.6014], ["C", 0.5003, 0.8343, 0.601], ["C", 0.501, 0.3332, 0.6007], ["C", 0.6712, 0.6702, 0.6028], ["C", 0.8359, 0.0037, 0.6029], ["C", 0.667, 0.1669, 0.6013], ["C", 0.8347, 0.5044, 0.6048], ["C", 0.0034, 0.8385, 0.6026], ["C", 0.9996, 0.3357, 0.6014], ["Si", 0.1672, 0.6663, 0.5592], ["Si", 0.3336, 0.0006, 0.5591], ["Si", 0.1666, 0.1667, 0.5591], ["Si", 0.3338, 0.5005, 0.5591], ["Si", 0.4996, 0.833, 0.559], ["Si", 0.4998, 0.3329, 0.5589], ["Si", 0.668, 0.6672, 0.5598], ["Si", 0.8341, 0.0008, 0.5597], ["Si", 0.6666, 0.1664, 0.559], ["Si", 0.8334, 0.5014, 0.5602], ["Si", 0.0, 0.8342, 0.5596], ["Si", 0.9996, 0.3336, 0.5591], ["C", 0.1667, 0.5, 0.5451], ["C", 0.3333, 0.8333, 0.5451], ["C", 0.1667, 1.0, 0.5451], ["C", 0.3333, 0.3333, 0.5451], ["C", 0.5, 0.6667, 0.5451], ["C", 0.5, 0.1667, 0.5451], ["C", 0.6667, 0.5, 0.5451], ["C", 0.8333, 0.8333, 0.5451], ["C", 0.6667, 1.0, 0.5451], ["C", 0.8333, 0.3333, 0.5451], ["C", 0.0, 0.6667, 0.5451], ["C", 0.0, 0.1667, 0.5451], ["Si", 0.1667, 0.5, 0.5025], ["Si", 0.3333, 0.8333, 0.5025], ["Si", 0.1667, 1.0, 0.5025], ["Si", 0.3333, 0.3333, 0.5025], ["Si", 0.5, 0.6667, 0.5025], ["Si", 0.5, 0.1667, 0.5025], ["Si", 0.6667, 0.5, 0.5025], ["Si", 0.8333, 0.8333, 0.5025], ["Si", 0.6667, 1.0, 0.5025], ["Si", 0.8333, 0.3333, 0.5025], ["Si", 0.0, 0.6667, 0.5025], ["Si", 0.0, 0.1667, 0.5025], ["C", 0.1667, 0.6667, 0.4884], ["C", 0.3333, 0.0, 0.4884], ["C", 0.1667, 0.1667, 0.4884], ["C", 0.3333, 0.5, 0.4884], ["C", 0.5, 0.8333, 0.4884], ["C", 0.5, 0.3333, 0.4884], ["C", 0.6667, 0.6667, 0.4884], ["C", 0.8333, 0.0, 0.4884], ["C", 0.6667, 0.1667, 0.4884], ["C", 0.8333, 0.5, 0.4884], ["C", 0.0, 0.8333, 0.4884], ["C", 0.0, 0.3333, 0.4884], ["Si", 0.1667, 0.6667, 0.446], ["Si", 0.3333, 0.0, 0.446], ["Si", 0.1667, 0.1667, 0.446], ["Si", 0.3333, 0.5, 0.446], ["Si", 0.5, 0.8333, 0.446], ["Si", 0.5, 0.3333, 0.446], ["Si", 0.6667, 0.6667, 0.446], ["Si", 0.8333, 0.0, 0.446], ["Si", 0.6667, 0.1667, 0.446], ["Si", 0.8333, 0.5, 0.446], ["Si", 0.0, 0.8333, 0.446], ["Si", 0.0, 0.3333, 0.446], ["C", 1.0, 0.5, 0.432], ["C", 0.1667, 0.8333, 0.432], ["C", 0.0, 0.0, 0.432], ["C", 0.1667, 0.3333, 0.432], ["C", 0.3333, 0.6667, 0.432], ["C", 0.3333, 0.1667, 0.432], ["C", 0.5, 0.5, 0.432], ["C", 0.6667, 0.8333, 0.432], ["C", 0.5, 1.0, 0.432], ["C", 0.6667, 0.3333, 0.432], ["C", 0.8333, 0.6667, 0.432], ["C", 0.8333, 0.1667, 0.432], ["Si", 1.0, 0.5, 0.3894], ["Si", 0.1667, 0.8333, 0.3894], ["Si", 0.0, 0.0, 0.3894], ["Si", 0.1667, 0.3333, 0.3894], ["Si", 0.3333, 0.6667, 0.3894], ["Si", 0.3333, 0.1667, 0.3894], ["Si", 0.5, 0.5, 0.3894], ["Si", 0.6667, 0.8333, 0.3894], ["Si", 0.5, 1.0, 0.3894], ["Si", 0.6667, 0.3333, 0.3894], ["Si", 0.8333, 0.6667, 0.3894], ["Si", 0.8333, 0.1667, 0.3894], ["C", 0.1667, 0.6667, 0.3752], ["C", 0.3333, 0.0, 0.3752], ["C", 0.1667, 0.1667, 0.3752], ["C", 0.3333, 0.5, 0.3752], ["C", 0.5, 0.8333, 0.3752], ["C", 0.5, 0.3333, 0.3752], ["C", 0.6667, 0.6667, 0.3752], ["C", 0.8333, 0.0, 0.3752], ["C", 0.6667, 0.1667, 0.3752], ["C", 0.8333, 0.5, 0.3752], ["C", 0.0, 0.8333, 0.3752], ["C", 0.0, 0.3333, 0.3752], ["H", 0.1667, 0.6667, 0.3512], ["H", 0.3333, 0.0, 0.3512], ["H", 0.1667, 0.1667, 0.3512], ["H", 0.3333, 0.5, 0.3512], ["H", 0.5, 0.8333, 0.3512], ["H", 0.5, 0.3333, 0.3512], ["H", 0.6667, 0.6667, 0.3512], ["H", 0.8333, 0.0, 0.3512], ["H", 0.6667, 0.1667, 0.3512], ["H", 0.8333, 0.5, 0.3512], ["H", 0.0, 0.8333, 0.3512], ["H", 0.0, 0.3333, 0.3512], ["Si", 0.9989, 0.4981, 0.9986], ["Si", 0.1641, 0.8311, 0.0], ["Si", 0.996, 0.9945, 0.9972], ["Si", 0.1624, 0.3304, 0.0007], ["Si", 0.3314, 0.6683, 0.0012], ["Si", 0.3281, 0.1676, 0.0008], ["Si", 0.5003, 0.5, 0.0008], ["Si", 0.6627, 0.828, 0.9993], ["Si", 0.5007, 0.9981, 0.0026], ["Si", 0.6632, 0.3289, 0.9992], ["Si", 0.8274, 0.6639, 0.9967], ["Si", 0.831, 0.1623, 0.9997], ["C", 0.1625, 0.6642, 0.0142], ["C", 0.3317, 0.0001, 0.0135], ["C", 0.1605, 0.1627, 0.0138], ["C", 0.3315, 0.4991, 0.0133], ["C", 0.4987, 0.8314, 0.0155], ["C", 0.4981, 0.3321, 0.0146], ["C", 0.6654, 0.6646, 0.0141], ["C", 0.832, 0.9963, 0.0135], ["C", 0.6663, 0.1661, 0.0144], ["C", 0.8315, 0.4984, 0.0117], ["C", 0.9964, 0.8292, 0.0123], ["C", 0.9968, 0.3318, 0.0134], ["Si", 0.1654, 0.6661, 0.0565], ["Si", 0.3329, 0.0, 0.0565], ["Si", 0.1648, 0.1654, 0.0563], ["Si", 0.3334, 0.5, 0.0564], ["Si", 0.5002, 0.8329, 0.0571], ["Si", 0.4999, 0.3333, 0.0567], ["Si", 0.6669, 0.6666, 0.0563], ["Si", 0.8334, 0.9991, 0.0559], ["Si", 0.6668, 0.1668, 0.0567], ["Si", 0.8332, 0.5001, 0.0554], ["Si", 0.9986, 0.8321, 0.0556], ["Si", 0.9991, 0.3329, 0.0563], ["C", 0.1667, 0.5, 0.0706], ["C", 0.3333, 0.8333, 0.0706], ["C", 0.1667, 1.0, 0.0706], ["C", 0.3333, 0.3333, 0.0706], ["C", 0.5, 0.6667, 0.0706], ["C", 0.5, 0.1667, 0.0706], ["C", 0.6667, 0.5, 0.0706], ["C", 0.8333, 0.8333, 0.0706], ["C", 0.6667, 1.0, 0.0706], ["C", 0.8333, 0.3333, 0.0706], ["C", 0.0, 0.6667, 0.0706], ["C", 0.0, 0.1667, 0.0706], ["Si", 0.1667, 0.5, 0.1131], ["Si", 0.3333, 0.8333, 0.1131], ["Si", 0.1667, 1.0, 0.1131], ["Si", 0.3333, 0.3333, 0.1131], ["Si", 0.5, 0.6667, 0.1131], ["Si", 0.5, 0.1667, 0.1131], ["Si", 0.6667, 0.5, 0.1131], ["Si", 0.8333, 0.8333, 0.1131], ["Si", 0.6667, 1.0, 0.1131], ["Si", 0.8333, 0.3333, 0.1131], ["Si", 0.0, 0.6667, 0.1131], ["Si", 0.0, 0.1667, 0.1131], ["C", 0.1667, 0.6667, 0.1273], ["C", 0.3333, 0.0, 0.1273], ["C", 0.1667, 0.1667, 0.1273], ["C", 0.3333, 0.5, 0.1273], ["C", 0.5, 0.8333, 0.1273], ["C", 0.5, 0.3333, 0.1273], ["C", 0.6667, 0.6667, 0.1273], ["C", 0.8333, 0.0, 0.1273], ["C", 0.6667, 0.1667, 0.1273], ["C", 0.8333, 0.5, 0.1273], ["C", 0.0, 0.8333, 0.1273], ["C", 0.0, 0.3333, 0.1273], ["Si", 0.1667, 0.6667, 0.1697], ["Si", 0.3333, 0.0, 0.1697], ["Si", 0.1667, 0.1667, 0.1697], ["Si", 0.3333, 0.5, 0.1697], ["Si", 0.5, 0.8333, 0.1697], ["Si", 0.5, 0.3333, 0.1697], ["Si", 0.6667, 0.6667, 0.1697], ["Si", 0.8333, 0.0, 0.1697], ["Si", 0.6667, 0.1667, 0.1697], ["Si", 0.8333, 0.5, 0.1697], ["Si", 0.0, 0.8333, 0.1697], ["Si", 0.0, 0.3333, 0.1697], ["C", 1.0, 0.5, 0.1837], ["C", 0.1667, 0.8333, 0.1837], ["C", 0.0, 0.0, 0.1837], ["C", 0.1667, 0.3333, 0.1837], ["C", 0.3333, 0.6667, 0.1837], ["C", 0.3333, 0.1667, 0.1837], ["C", 0.5, 0.5, 0.1837], ["C", 0.6667, 0.8333, 0.1837], ["C", 0.5, 1.0, 0.1837], ["C", 0.6667, 0.3333, 0.1837], ["C", 0.8333, 0.6667, 0.1837], ["C", 0.8333, 0.1667, 0.1837], ["Si", 1.0, 0.5, 0.2263], ["Si", 0.1667, 0.8333, 0.2263], ["Si", 0.0, 0.0, 0.2263], ["Si", 0.1667, 0.3333, 0.2263], ["Si", 0.3333, 0.6667, 0.2263], ["Si", 0.3333, 0.1667, 0.2263], ["Si", 0.5, 0.5, 0.2263], ["Si", 0.6667, 0.8333, 0.2263], ["Si", 0.5, 1.0, 0.2263], ["Si", 0.6667, 0.3333, 0.2263], ["Si", 0.8333, 0.6667, 0.2263], ["Si", 0.8333, 0.1667, 0.2263], ["C", 0.1667, 0.6667, 0.2404], ["C", 0.3333, 0.0, 0.2404], ["C", 0.1667, 0.1667, 0.2404], ["C", 0.3333, 0.5, 0.2404], ["C", 0.5, 0.8333, 0.2404], ["C", 0.5, 0.3333, 0.2404], ["C", 0.6667, 0.6667, 0.2404], ["C", 0.8333, 0.0, 0.2404], ["C", 0.6667, 0.1667, 0.2404], ["C", 0.8333, 0.5, 0.2404], ["C", 0.0, 0.8333, 0.2404], ["C", 0.0, 0.3333, 0.2404], ["H", 0.1667, 0.6667, 0.2645], ["H", 0.3333, 0.0, 0.2645], ["H", 0.1667, 0.1667, 0.2645], ["H", 0.3333, 0.5, 0.2645], ["H", 0.5, 0.8333, 0.2645], ["H", 0.5, 0.3333, 0.2645], ["H", 0.6667, 0.6667, 0.2645], ["H", 0.8333, 0.0, 0.2645], ["H", 0.6667, 0.1667, 0.2645], ["H", 0.8333, 0.5, 0.2645], ["H", 0.0, 0.8333, 0.2645], ["H", 0.0, 0.3333, 0.2645], ["Al", 0.672, 0.6847, 0.9409], ["Ti", 0.7022, 0.8468, 0.7948], ["O", 0.15, 0.2225, 0.7594], ["O", 0.1669, 0.007, 0.699], ["Al", 0.674, 0.9928, 0.948], ["Al", 0.8658, 0.7419, 0.7584], ["O", 0.2545, 0.4426, 0.808], ["O", 0.404, 0.5077, 0.8616], ["O", 0.1833, 0.8369, 0.9627], ["Al", 0.4534, 0.17, 0.7759], ["O", 0.3826, 0.1842, 0.8626], ["Al", 0.4969, 0.3294, 0.9492], ["O", 0.6699, 0.6122, 0.7534], ["O", 0.529, 0.7868, 0.8688], ["N", 0.8863, 0.3348, 0.9032], ["O", 0.1803, 0.8284, 0.6518], ["O", 0.3696, 0.7488, 0.8087], ["O", 0.3277, 0.688, 0.9648], ["Al", 0.5199, 0.8243, 0.6749], ["O", 0.8154, 0.851, 0.9059], ["Al", 0.7895, 0.6622, 0.8354], ["O", 0.896, 0.5231, 0.7403], ["O", 0.093, 0.1515, 0.9109], ["O", 0.1276, 0.5292, 0.7032], ["O", 0.3589, 0.486, 0.7492], ["O", 0.8371, 0.1229, 0.7473], ["O", 0.2301, 0.4659, 0.9108], ["O", 0.6243, 0.9854, 0.6986], ["O", 0.327, 0.0135, 0.7557], ["Al", 0.9895, 0.9633, 0.9218], ["O", 0.1586, 0.3322, 0.6512], ["O", 0.8687, 0.7189, 0.6564], ["O", 0.6419, 0.3045, 0.6522], ["O", 0.4257, 0.3114, 0.7891], ["O", 0.6968, 0.9999, 0.8073], ["Al", 0.7424, 0.1556, 0.8843], ["O", 0.6415, 0.3177, 0.9627], ["N", 0.4016, 0.2962, 0.9124], ["O", 0.3625, 0.7496, 0.9096], ["N", 0.8752, 0.913, 0.7748], ["Ti", 0.0525, 0.4722, 0.9232], ["O", 0.6363, 0.4833, 0.8324], ["O", 0.2772, 0.8381, 0.6997], ["Al", 0.4148, 0.6218, 0.8951], ["O", 0.7614, 0.806, 0.8395], ["O", 0.438, 0.0546, 0.8061], ["Al", 0.1807, 0.3568, 0.7279], ["O", 0.046, 0.2402, 0.7006], ["O", 0.492, 0.1492, 0.6959], ["Ti", 0.7319, 0.3736, 0.7276], ["O", 0.0904, 0.4277, 0.7577], ["Ti", 0.6383, 0.4865, 0.7896], ["Al", 0.9752, 0.3371, 0.6785], ["Al", 0.9652, 0.1138, 0.7713], ["O", 0.8071, 0.6634, 0.9601], ["O", 0.5465, 0.6275, 0.8018], ["Al", 0.3074, 0.0965, 0.8988], ["O", 0.6349, 0.3132, 0.7669], ["N", 0.4997, 0.4803, 0.6532], ["O", 0.1181, 0.931, 0.8993], ["O", 0.3877, 0.9986, 0.9138], ["Ti", 0.5008, 0.3318, 0.6761], ["O", 0.5121, 0.4964, 0.963], ["O", 0.8023, 0.2942, 0.6999], ["Al", 0.0771, 0.5641, 0.7389], ["O", 0.0013, 0.9866, 0.9608], ["O", 0.0414, 0.522, 0.8173], ["Ti", 0.9586, 0.8639, 0.686], ["Ti", 0.3038, 0.8584, 0.7874], ["O", 0.1532, 0.8347, 0.8075], ["O", 0.8215, 0.0676, 0.8634], ["O", 0.953, 0.6792, 0.8524], ["O", 0.0238, 0.5057, 0.6537], ["O", 0.5598, 0.5924, 0.9076], ["Al", 0.4652, 0.912, 0.8872], ["Al", 0.4189, 0.0578, 0.8449], ["O", 0.4936, 0.6747, 0.7019], ["Ti", 0.7302, 0.9609, 0.728], ["Al", 0.1882, 0.6752, 0.674], ["Al", 0.7299, 0.8779, 0.8738], ["O", 0.3296, 0.1912, 0.964], ["O", 0.1559, 0.33, 0.9638], ["Al", 0.0783, 0.4093, 0.7971], ["O", 0.8288, 0.1924, 0.6531], ["N", 0.3219, 0.1646, 0.6547], ["Al", 0.649, 0.1521, 0.6766], ["O", 0.6576, 0.8394, 0.6518], ["O", 0.3127, 0.3587, 0.6981], ["Ti", 0.4066, 0.614, 0.8259], ["O", 0.9943, 0.7951, 0.7282], ["O", 0.5081, 0.9856, 0.9649], ["N", 0.8432, 0.6382, 0.7955], ["O", 0.4973, 0.9945, 0.6524], ["Al", 0.3847, 0.5278, 0.6755], ["O", 0.2936, 0.8815, 0.8619], ["O", 0.6298, 0.4353, 0.7076], ["Al", 0.5243, 0.6382, 0.739], ["Al", 0.3021, 0.3607, 0.7788], ["Ti", 0.8669, 0.4496, 0.8738], ["Al", 0.0095, 0.661, 0.8133], ["Al", 0.1935, 0.8894, 0.7289], ["O", 0.0553, 0.6114, 0.8961], ["Al", 0.1686, 0.1932, 0.6754], ["O", 0.8078, 0.2957, 0.8471], ["O", 0.649, 0.0044, 0.9096], ["O", 0.1901, 0.7383, 0.7547], ["Ti", 0.3378, 0.8447, 0.9443], ["Ti", 0.51, 0.411, 0.8784], ["O", 0.9681, 0.2206, 0.8039], ["Al", 0.8195, 0.1487, 0.8289], ["O", 0.0106, 0.4991, 0.961], ["O", 0.8156, 0.1483, 0.9634], ["N", 0.6528, 0.8228, 0.961], ["O", 0.5939, 0.8171, 0.7551], ["Al", 0.3237, 0.0068, 0.6762], ["O", 0.5688, 0.0739, 0.8643], ["O", 0.8291, 0.8893, 0.7062], ["N", 0.3449, 0.6684, 0.6559], ["Al", 0.1157, 0.7865, 0.8783], ["O", 0.0178, 0.0206, 0.655], ["O", 0.694, 0.4396, 0.8854], ["Ti", 0.2284, 0.3036, 0.9292]]}, "definitions": "The barrier for holes is the channel's valence edge less the insulator's, and that for electrons is the insulator's conduction edge less the channel's. By our own rule, the glass's valence edge passes over one filled level for every 20 anions, which in oxides usually puts it 0.2 to 0.7 eV under the highest, and with nitrogen can put it further. Its conduction edge passes over up to as many empty levels that are spread over fewer than ten atoms.", "run_times": ["r²SCAN and HSE06 on the channel's crystal (8 atoms): 8 s on 16 vCPUs (Intel Xeon).", "melt, quench and vibrations of the glass with PET-MAD, 6 runs (121 atoms): 2,040 to 2,513 s each on 4 vCPUs (AMD EPYC).", "r²SCAN relaxation of the glass in the DFT code, 6 runs (121 atoms): 172 to 491 s each on 16 vCPUs (AMD EPYC, Intel Xeon).", "levels of the glass in the DFT code, once with HSE06 and twice with dielectric-dependent PBE0, 6 runs (121 atoms): 249 to 931 s each on 16 vCPUs (AMD EPYC, Intel Xeon).", "melt and quench of the insulator on the channel with PET-MAD, 10 runs (290 atoms): 516 to 2,586 s each on 16 vCPUs (AMD EPYC, Intel Xeon).", "r²SCAN relaxation of the stack in the DFT code, 10 runs (386 atoms): 250 to 949 s each on 16 vCPUs (Intel Xeon)."]}